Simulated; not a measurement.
{"material": "amorphous B₅₀Al₂₅Zn₂₅ oxide", "family": "silicate glasses and oxynitrides", "design": {"base": "B", "second": "Al", "second_percent": 25, "third": "Zn", "third_percent": 25, "fourth": null, "fourth_percent": 0, "nitrogen": 0}, "nominal_atomic_percent": {"Al": 10.53, "B": 21.05, "O": 57.89, "Zn": 10.53}, "method": "One cell of this glass, which learned potentials quenched from the melt and DFT then relaxed. One cell's values scatter about the glass's. Springs kept the hot anions from pairing. So fast a quench leaves more disorder than a real glass has, and the composition may really crystallise or unmix. VASP then calculated the cells in r²SCAN+rVV10 at one k-point, without spin. A cell counts as relaxed if no force is over 0.15 eV/Å. A learned potential proposes how the ions follow a strain or a field, and directions in which it slides are pinned. That can leave one cell's modulus a fifth too high. The moduli are Voigt's averages, an upper bound. Neighbours are counted within 1.32 times the cation's usual distance to its three nearest anions, and their means are over the cations. The mean bond length averages each kind of bond's median. The formation energy is from the elements' crystals and molecules, whose runs had their own cutoff and k-meshes, with no correction. The electrons' responses are plain r²SCAN's. The spectrum is of independent electrons on a finer mesh, with the empty bands raised by HSE06's shift. Tauc's line is fitted where α is 30,000 to 200,000 per cm, and no gap is given where it ends well below the cells' lowest transitions. The index is at 633 nm, from ε∞ in a finite field, with that spectrum's dispersion.", "check_against_measurements": {"summary": "Against measurements on dense films and bulk glasses of oxides and oxynitrides, this method's mean error, and its root-mean-square error in a change, were: density 1% low and 5% (45 cases); Young's modulus 18% low and 21% (29 cases); index 1% high and 3% (34 cases); dielectric constant κ 3% low and 37% (76 cases); Tauc gap 13% low and 23% (31 cases, and 1 with no value). Over amorphous materials of all sorts, they were 1% high and 2% for 50 bond lengths, and 1% high and 13% for 53 coordination numbers. No formation energy or thermal conductivity was compared.", "properties": {"density": {"bar": "met", "least_change_taken_as_resolved": "12%"}, "Young's modulus": {"bar": "missed, with an error in a change of 21% (23% among films), against a bar of 11% and 64% for predicting no change", "least_change_taken_as_resolved": "26%"}, "refractive index": {"bar": "missed, with an error in a change of 4.1% among films, against a bar of 3.5% and 19% for predicting no change", "least_change_taken_as_resolved": "7%"}, "dielectric constant κ": {"bar": "missed, with an error in a change of 37% (45% among films), against a bar of 15% and 90% for predicting no change", "least_change_taken_as_resolved": "57%"}, "Tauc gap": {"bar": "missed, with an error in a change of 23%, against a bar of 9% and 39% for predicting no change", "least_change_taken_as_resolved": "26%"}, "mean bond length": {"bar": "missed, with an error in a change of 2.7% among films, against a bar of 2% and 22% for predicting no change", "least_change_taken_as_resolved": "4%"}, "mean coordination number": {"bar": "missed, with an error in a change of 13% (15% among films), against a bar of 10% and 69% for predicting no change", "least_change_taken_as_resolved": "17%"}}}, "atoms_in_the_cell": {"Al": 10, "B": 22, "O": 58, "Zn": 10}, "density_g_per_cm3": 2.889, "youngs_modulus_gpa": 59.887, "mean_coordination": 3.667, "mean_bond_length_angstrom": 1.673, "formation_energy_ev_per_atom": -2.5, "bulk_modulus_gpa": 48.827, "shear_modulus_gpa": 23.112, "failures": [], "structure_from_the_learned_potential": {"cubic_cell_side_angstrom": 10.619, "positions_angstrom": {"Al": [[9.795, 10.271, 5.737], [4.494, 7.761, 8.301], [7.021, 2.644, 8.778], [10.094, 4.412, 6.307], [2.646, 3.554, 1.652], [5.403, 3.901, 4.223], [5.622, 8.292, 3.969], [1.825, 0.292, 5.18], [8.643, 2.568, 1.321], [0.666, 6.414, 8.553]], "B": [[1.542, 3.66, 7.847], [3.626, 10.076, 3.489], [4.606, 1.46, 9.957], [8.94, 6.598, 8.036], [6.607, 2.425, 6.075], [2.283, 1.821, 9.139], [0.722, 2.52, 0.116], [7.086, 4.595, 0.05], [8.303, 3.001, 4.32], [2.002, 5.698, 3.199], [5.157, 4.755, 1.393], [3.593, 7.368, 2.559], [10.506, 10.033, 0.525], [5.419, 6.236, 6.035], [0.157, 6.127, 4.483], [8.251, 0.615, 10.234], [4.087, 1.104, 1.706], [7.258, 10.156, 4.692], [2.175, 8.746, 7.127], [6.552, 9.426, 9.613], [4.192, 1.985, 5.505], [9.588, 8.046, 4.988]], "O": [[9.457, 10.425, 10.322], [5.363, 1.868, 6.248], [9.724, 7.447, 8.827], [4.197, 9.245, 4.41], [2.509, 2.704, 8.142], [6.083, 5.497, 0.633], [2.309, 10.364, 3.569], [4.458, 0.036, 2.534], [2.683, 8.172, 1.949], [4.973, 7.6, 2.454], [0.648, 5.215, 5.309], [9.058, 3.644, 5.174], [6.499, 9.946, 5.822], [1.549, 9.572, 6.261], [3.271, 6.256, 3.273], [6.887, 2.818, 4.708], [10.338, 2.341, 0.972], [9.823, 5.547, 7.655], [7.96, 4.088, 0.925], [10.365, 8.959, 4.338], [9.541, 6.712, 4.71], [5.447, 1.946, 9.078], [4.038, 2.866, 4.532], [7.446, 2.586, 7.078], [4.799, 6.48, 7.205], [0.925, 6.57, 3.415], [7.683, 6.681, 7.705], [3.31, 0.982, 5.824], [6.34, 8.997, 0.29], [7.325, 10.503, 9.386], [0.947, 1.652, 9.622], [1.569, 7.725, 7.756], [6.855, 9.496, 3.502], [8.938, 8.63, 6.033], [1.805, 4.945, 8.149], [3.112, 1.934, 1.982], [3.273, 1.11, 9.72], [8.684, 2.473, 3.113], [5.495, 5.028, 5.469], [5.947, 8.784, 8.547], [5.501, 4.209, 2.552], [3.536, 8.999, 7.436], [3.906, 4.572, 0.841], [8.489, 1.914, 9.533], [0.345, 3.208, 7.305], [0.239, 0.914, 4.935], [7.81, 1.001, 0.978], [1.673, 3.483, 0.21], [1.849, 4.429, 2.879], [8.395, 0.265, 4.705], [10.531, 10.153, 1.886], [3.908, 7.246, 9.88], [6.011, 7.321, 5.335], [0.839, 9.391, 10.396], [1.272, 6.361, 10.214], [9.898, 0.042, 7.442], [6.916, 4.262, 9.398], [4.991, 1.192, 0.661]], "Zn": [[5.423, 7.349, 0.483], [2.854, 5.328, 9.899], [1.041, 8.824, 2.897], [6.542, 10.351, 1.693], [9.985, 1.719, 8.242], [10.152, 9.301, 8.727], [7.152, 8.269, 6.844], [2.111, 8.001, 0.038], [4.642, 10.145, 6.321], [9.888, 0.8, 3.236]]}}, "structure_relaxed_by_dft": {"cubic_cell_side_angstrom": 10.629, "positions_angstrom": {"Al": [[9.774, 10.32, 5.728], [4.499, 7.74, 8.306], [7.086, 2.727, 8.796], [10.088, 4.4, 6.325], [2.645, 3.558, 1.673], [5.416, 3.892, 4.2], [5.632, 8.274, 3.939], [1.81, 0.288, 5.18], [8.668, 2.563, 1.334], [0.638, 6.415, 8.565]], "B": [[1.538, 3.668, 7.855], [3.605, 10.041, 3.483], [4.657, 1.532, 10.003], [8.922, 6.602, 8.031], [6.602, 2.452, 6.099], [2.321, 1.836, 9.143], [0.741, 2.509, 0.128], [7.158, 4.623, 0.05], [8.311, 2.989, 4.327], [1.995, 5.699, 3.228], [5.171, 4.74, 1.377], [3.598, 7.34, 2.559], [10.523, 10.031, 0.5], [5.452, 6.243, 6.011], [0.169, 6.132, 4.542], [8.26, 0.614, 10.238], [4.084, 1.092, 1.719], [7.233, 10.191, 4.694], [2.159, 8.733, 7.126], [6.542, 9.441, 9.628], [4.197, 1.992, 5.508], [9.591, 8.071, 5.028]], "O": [[9.463, 10.423, 10.31], [5.344, 1.929, 6.295], [9.709, 7.457, 8.818], [4.182, 9.187, 4.385], [2.517, 2.717, 8.136], [6.083, 5.478, 0.59], [2.287, 10.331, 3.581], [4.436, 0.015, 2.544], [2.687, 8.145, 1.947], [4.983, 7.561, 2.436], [0.66, 5.19, 5.339], [9.061, 3.648, 5.178], [6.47, 10.001, 5.828], [1.558, 9.579, 6.262], [3.271, 6.245, 3.303], [6.889, 2.811, 4.716], [10.362, 2.318, 0.979], [9.812, 5.541, 7.666], [7.965, 4.08, 0.968], [10.354, 8.977, 4.347], [9.574, 6.724, 4.811], [5.506, 2.119, 9.197], [4.056, 2.849, 4.504], [7.461, 2.606, 7.092], [4.832, 6.491, 7.186], [0.927, 6.588, 3.466], [7.672, 6.701, 7.673], [3.319, 0.967, 5.798], [6.338, 9.0, 0.299], [7.305, 10.527, 9.401], [0.99, 1.648, 9.639], [1.528, 7.72, 7.746], [6.834, 9.52, 3.503], [8.919, 8.682, 6.048], [1.784, 4.954, 8.174], [3.102, 1.929, 1.967], [3.339, 1.152, 9.717], [8.702, 2.457, 3.123], [5.517, 5.04, 5.426], [5.934, 8.788, 8.565], [5.531, 4.185, 2.527], [3.525, 8.962, 7.438], [3.896, 4.589, 0.863], [8.512, 1.92, 9.548], [0.333, 3.206, 7.327], [0.229, 0.92, 4.923], [7.834, 0.998, 0.984], [1.677, 3.493, 0.223], [1.82, 4.438, 2.882], [8.379, 0.282, 4.698], [10.549, 10.133, 1.868], [3.897, 7.223, 9.88], [6.049, 7.335, 5.318], [0.852, 9.406, 10.372], [1.232, 6.377, 10.231], [9.923, 0.059, 7.434], [7.115, 4.364, 9.376], [5.013, 1.183, 0.691]], "Zn": [[5.427, 7.343, 0.465], [2.808, 5.323, 9.943], [1.026, 8.799, 2.902], [6.554, 10.367, 1.692], [10.009, 1.719, 8.272], [10.168, 9.301, 8.7], [7.141, 8.316, 6.853], [2.106, 8.008, 0.034], [4.6, 10.104, 6.292], [9.909, 0.788, 3.207]]}}, "run_times": ["melt and quench on the learned potential PET-MAD-S 1.6 (with VASP's single points, to correct its pressure), 6 runs (100 to 102 atoms): 5,306 to 8,327 s each on 4 vCPUs (AMD EPYC).", "r²SCAN+rVV10 relaxation in VASP, 6 runs (100 to 102 atoms): 410 to 2,675 s each on 16 vCPUs (AMD EPYC, Intel Xeon).", "r²SCAN response to a field in VASP, 4 runs (100 to 102 atoms): 869 to 1,534 s each on 16 vCPUs (AMD EPYC, Intel Xeon).", "r²SCAN+rVV10 force constants in VASP, 4 runs (100 to 102 atoms): 859 to 1,522 s each on 16 vCPUs (AMD EPYC, Intel Xeon).", "r²SCAN+rVV10 elastic constants in VASP, 6 runs (100 to 102 atoms): 1,603 to 2,456 s each on 16 vCPUs (AMD EPYC, Intel Xeon).", "HSE06 levels in VASP, 4 runs (100 to 102 atoms): 106 to 191 s each on 16 vCPUs (AMD EPYC, Intel Xeon).", "r²SCAN optical spectrum in VASP, 4 runs (100 to 102 atoms): 539 to 960 s each on 16 vCPUs (AMD EPYC, Intel Xeon)."]}